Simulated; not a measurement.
{"formula": "Ti3VO8", "space_group": "C222", "property": "band gap", "method": {"name": "HSE06, without phonons or spin–orbit coupling", "program": "dft", "known_error": "In our tests on seven magnetic oxides of Ti or V, HSE06's gap was 0.9 to 2.2 eV wider than the measured one."}, "notes": ["The least direct gap is taken within one spin.", "HSE06's band edges were sought on its k-mesh, at points where the ground state's bands lie at or near their edges, and where its own levels pointed to a narrower gap. So a place that symmetry doesn't fix is usually taken from those bands, and is only rough.", "Excitations within a partly filled d shell can absorb light far below this gap.", "Coordinates of k are in the reciprocal axes of the conventional cell.", "The remaining notes are on the crystal's structure and ground state.", "r²SCAN+U can choose the wrong magnetic order, or give one to a crystal that really has none.", "A U can give moments to a compound with one d electron that really has none, as it does the metal SrVO₃, and VO₂, whose ions really pair."], "caution": "The crystal's structure or ground state is in some doubt; see the notes after the results.", "values": {"band_gap_eV": 2.58, "gap_type": "between opposite spins", "valence_top_at": "near k = (0.5, 0, 0.5)", "conduction_bottom_at": "Γ", "least_direct_gap_eV": 2.84, "least_direct_gap_at": "near k = (0.42, 0, 0.5)", "sizes_of_the_largest_moments_within_atomic_spheres_μB": {"V": 0.78}}, "structure": {"cell": {"a": 5.329, "b": 9.01, "c": 5.727}, "sites": [["Ti", "2a", 0, 0, 0], ["Ti", "4k", 0.25, 0.25, 0.7541], ["V", "2d", 0, 0, 0.5], ["O", "4g", 0, 0.2217, 0], ["O", "4h", 0, 0.2113, 0.5], ["O", "8l", 0.2388, 0.0347, 0.7508]], "relaxed_in": "r²SCAN+U (U = 1.4 eV on Ti and 1 eV on V)", "starting_structure": "a calculated one from the Alexandria database"}, "ground_state": {"method": "r²SCAN+U", "program": "dft", "energy_above_hull_meV_per_atom": 107, "band_gap_eV": 1.26, "magnetic_order": "ferromagnetic", "kind_of_order_is_decided_in_this_method": false}, "notes_on_the_results": {"notes": ["The valence top is in the majority spin, and the conduction bottom in the other.", "The remaining notes are on the crystal's structure and ground state.", "The magnetic order is undecided, since the lowest states are too close to rank with confidence.", "The gap depends on the order: in r²SCAN+U and on the same k-points, another state, with opposed spins and no net moment, has a gap that is 0.09 eV wider."]}, "run_times": {"this_property": ["HSE06 single point with band energies (12 atoms, 48 k-points, bands at 7 k-points, spin-polarised): 36 s on 16 vCPUs (AMD EPYC)."]}}